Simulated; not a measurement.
{"formula": "MnNiP6", "space_group": "C2/m", "property": "a calculation that gave no result", "of": {"calculation": "magnetocrystalline anisotropy", "settings": {"functional": "r2SCAN", "self-consistent": false}}, "method": {"name": "magnetocrystalline anisotropy, for the crystal as relaxed in r²SCAN", "program": "dft"}, "notes": ["The remaining notes are on the crystal's structure and ground state.", "r²SCAN can give a metal moments that are too large, or that the real one lacks, and can choose the wrong order."], "structure": {"cell": {"a": 10.986, "b": 7.795, "c": 7.808, "beta": 134.45}, "sites": [["Mn", "4e", 0.25, 0.25, 0], ["Ni", "4f", 0.25, 0.25, 0.5], ["P", "4i", 0.149, 0, 0.5047], ["P", "4i", 0.1459, 0, 0.7904], ["P", "8j", 0.002, 0.3561, 0.6503], ["P", "8j", 0.1434, 0.1491, 0.1398]], "relaxed_in": "r²SCAN", "starting_structure": "a calculated one from the Alexandria database"}, "ground_state": {"method": "r²SCAN", "program": "dft", "energy_above_hull_meV_per_atom": 41, "magnetic_order": "ferromagnetic"}, "notes_on_the_results": {"notes": ["The anisotropy is not settled, since the spins' response to spin–orbit coupling comes out unstable. An unstable response may be the method's fault, or the calculated collinear order may be no minimum."]}, "run_times": {"this_calculation": ["r²SCAN single point with force-theorem magnetic anisotropy, stopped by an error, 3 runs (16 atoms, 180 k-points, spin-polarised): 67 s to 2.9 min each on 16 vCPUs (AMD EPYC), summing to 5.2 min."]}}